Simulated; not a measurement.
{"formula": "BeSiAs2", "space_group": "I-42d", "property": "Seebeck coefficient against doping and temperature", "of": {"carriers": "electrons"}, "method": {"name": "Boltzmann equation at a constant relaxation time, on HSE06's bands with spin–orbit coupling, as our own script fitted them to its levels and r²SCAN's", "program": "The DFT code and BoltzTraP2 26.3.1"}, "notes": ["BoltzTraP2 interpolated the bands from 330 k-points that symmetry leaves distinct, and misses further points near the edges by about 1 meV.", "Each mass is that of one parabolic band with as many electrons and the same conductivity or Seebeck coefficient.", "The values without an axis are for grains of all orientations side by side.", "While one sign of carrier conducts, the coefficient depends on how the relaxation time changes with energy, and not on its length. The second set of values has scattering in proportion to the density of states, which in doped crystals missed measurements by more, nearly always falling short, and sometimes had the wrong sign.", "The highest power factor is sought among the dopings of 10¹⁷ to 10²¹ per cm³ that give the coefficient the carriers' own sign, and leave the Fermi level within 0.5 eV of the gap.", "Doping only moves the Fermi level in the static crystal's bands, which is crude at 10²¹ per cm³. Phonon drag and polarons are left out, and whether the crystal can be so doped or so heated isn't calculated.", "The remaining notes are on the crystal's structure and ground state.", "The gap in r²SCAN is typically 20 to 30% too narrow, by our tests."], "caution": "Some of these results are doubtful; see the notes after them.", "structure": {"cell": {"a": 5.334, "c": 10.646}, "sites": [["Be", "4a", 0, 0, 0], ["Si", "4b", 0, 0, 0.5], ["As", "8d", 0.2331, 0.25, 0.125]], "relaxed_in": "r²SCAN", "starting_structure": "a calculated one from the Materials Project"}, "values": {"net_doping_per_cm3": [1e+18, 1e+19, 1e+20, 1e+21], "seebeck_coefficient_microvolt_per_K": {"300 K": [-492, -297, -123, -38], "600 K": [-587, -390, -202, -73], "900 K": [-647, -449, -258, -104]}, "seebeck_coefficient_with_scattering_by_density_of_states_microvolt_per_K": {"300 K": [-433, -242, -86, -22], "600 K": [-529, -333, -149, -41], "900 K": [-585, -387, -197, -61]}, "seebeck_coefficient_by_axis_microvolt_per_K": {"a": {"300 K": [-496, -301, -127, -39], "600 K": [-594, -397, -209, -75], "900 K": [-654, -457, -264, -107]}, "c": {"300 K": [-486, -291, -115, -34], "600 K": [-574, -377, -189, -67], "900 K": [-632, -434, -243, -98]}}, "conductivity_over_relaxation_time_1e18_per_ohm_m_s": {"300 K": [0.084, 0.83, 7.7, 62], "600 K": [0.075, 0.75, 7.2, 61], "900 K": [0.07, 0.7, 6.8, 60]}, "conductivity_over_relaxation_time_by_axis_1e18_per_ohm_m_s": {"a": {"300 K": [0.077, 0.77, 7.4, 66], "600 K": [0.073, 0.73, 7.1, 65], "900 K": [0.07, 0.7, 6.9, 64]}, "c": {"300 K": [0.096, 0.94, 8.4, 52], "600 K": [0.08, 0.79, 7.4, 52], "900 K": [0.07, 0.69, 6.6, 51]}}, "undoped_seebeck_coefficient_microvolt_per_K": {"900 K": -59}, "undoped_seebeck_coefficient_with_scattering_by_density_of_states_microvolt_per_K": {"900 K": 122}, "undoped_seebeck_coefficient_by_axis_microvolt_per_K": {"a": {"900 K": -61}, "c": {"900 K": -55}}, "undoped_conductivity_over_relaxation_time_1e18_per_ohm_m_s": {"900 K": 0.00067}, "undoped_conductivity_over_relaxation_time_by_axis_1e18_per_ohm_m_s": {"a": {"900 K": 0.00067}, "c": {"900 K": 0.00067}}, "undoped_carriers_of_each_sign_per_cm3": {"900 K": 5000000000000000.0}, "fermi_level_above_the_conduction_band_bottom_eV": {"300 K": [-0.08, -0.02, 0.07, 0.3], "600 K": [-0.22, -0.1, 0.04, 0.3], "900 K": [-0.39, -0.21, -0.01, 0.28]}, "conductivity_mass_in_electron_masses": {"300 K": [0.34, 0.34, 0.36, 0.46], "600 K": [0.37, 0.38, 0.39, 0.46], "900 K": [0.4, 0.4, 0.41, 0.47]}, "seebeck_mass_in_electron_masses": {"300 K": [0.99, 0.99, 1.0, 1.3], "600 K": [1.0, 1.0, 1.1, 1.3], "900 K": [1.1, 1.1, 1.1, 1.3]}, "highest_power_factor_over_relaxation_time_1e10_W_per_m_K2_s": {"300 K": 12, "600 K": 34, "900 K": 66}, "doping_at_that_power_factor_per_cm3": {"300 K": 7e+19, "600 K": 4e+20, "900 K": 8e+20}, "seebeck_coefficient_at_that_power_factor_microvolt_per_K": {"300 K": -145, "600 K": -108, "900 K": -119}, "gap_of_these_bands_eV": 1.56}, "ground_state": {"method": "r²SCAN", "program": "dft", "energy_above_hull_meV_per_atom": 0, "magnetic_order": "none"}, "notes_on_the_results": {"notes": ["The bands are r²SCAN's, corrected by a fit to HSE06's own levels at 55 k-points. Near the edges the fit misses a point that is left out of it by about 1 meV, on average.", "The bands have a gap of 1.56 eV, against a gap of 1.23 eV in r²SCAN with spin–orbit coupling.", "Within 0.3 eV of their bottom, the conduction bands have minima at a point near k = (0.08, 0, 0.99) (4 valleys), at Γ (one valley, 0.01 eV higher), at the zone-boundary point k = (0, 0, 1) (one valley, 0.03 eV higher), at a point near k = (0, 0, 0.9) (2 valleys, 0.19 eV higher) and further off at other points. Here k is in the reciprocal axes of the conventional cell. Valleys with a barrier of under 15 meV between them count as one.", "The undoped values hang on the gap, and the coefficient above all on the assumption that electrons and holes have the same relaxation time. At 900 K the two sets disagree even in its sign, so the bands alone don't settle it. At 900 K they hold only for a perfect crystal, since a real one's defects can outnumber so few carriers. At 300 and 600 K the gap is too wide for the sums to give them."], "on_the_method": {"known_error": "In our only tests with gaps over 1 eV in r²SCAN, on three oxides and TiCoSb, whose gaps reach 2.2 eV, it fell short of all 14 measured coefficients, typically by a third."}}, "run_times": {"this_property": ["r²SCAN+SOC single point with band energies, 5 runs (8 atoms, 75 k-points): from 10 s (bands at 30 k-points) to 22 s (bands at 111 k-points) on 16 vCPUs (AMD EPYC), summing to 87 s.", "r²SCAN+SOC single point with band energies, 2 runs (8 atoms, 75 k-points): 15 s (bands at 3 k-points) and 17 s (bands at 8 k-points) on 4 vCPUs (AMD EPYC).", "Gaussian-process model of a hybrid's correction to the bands, 3 runs: 1 to 2 s each on 4 vCPUs (AMD EPYC), summing to 4 s.", "HSE06+SOC single point with band energies, 2 runs (8 atoms, 32 k-points, light settings): 1.7 min (bands at 20 k-points) and 2.9 min (bands at 27 k-points) on 16 vCPUs (AMD EPYC).", "BoltzTraP2, band interpolation and Boltzmann transport (8 atoms, 16 bands, 330 irreducible k-points): 13 s on 4 vCPUs (AMD EPYC).", "BoltzTraP2, band interpolation and search for valleys (8 atoms, 16 bands, 330 irreducible k-points): 17 s on 4 vCPUs (AMD EPYC).", "Together these used 1.7 vCPU-hours."]}}